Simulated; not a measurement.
{"material": "Nb₃Ga on AlGaAs₂(110)", "family": "metallic compounds on III–V and II–VI semiconductors", "design": {"semiconductor": "AlGaAs2", "face": "(110)", "contact": "Nb3Ga"}, "name": "Nb₃Ga on AlGaAs₂(110)", "semiconductor": "AlGaAs2", "semiconductor_face": "(110)", "contact": "Nb3Ga", "contact_structure": "relaxed from COD 1522559", "contact_space_group": "Pm-3n", "spin": "none, so any magnetic order is left out", "terminating_element": null, "segregated_element": null, "method": "Periodic cells of alternating semiconductor and contact, each with two interfaces and its own orientation of the contact, which takes the strain. The learned potential PET-MAD chose each cell's endings and arrangement. Our DFT code then relaxed all but the semiconductor's middle in r²SCAN (PAW, 480 eV). A barrier joins r²SCAN's Fermi level to the bulk's HSE06 band edges through the electrostatic potential in that middle, with spin–orbit coupling in the valence edge. It and the interface energy are means of the cell's two interfaces. The interface energy is against the bulk semiconductor and the strained contact, whose strain energy is the learned potential's, at the chemical potentials given, which are in the middle of any range that is left free, and against the pure element for any added atoms. That with no reservoir has each cell at the potentials that favour it least, of those that the two crystals allow with the difference between the two mixed elements held as given. A relaxation has settled once its forces are under 0.12 eV/Å and the next step promises under 0.03 eV, or once they are under 0.35 eV/Å and two steps have gained under 0.03 eV.", "check_against_measurements": {"summary": "This method failed its comparison with measurements on such contacts. Against 47 published barriers of cleanly laid contacts on III–V crystals, nearly all pure metals and two on an antimony-covered face, it was 0.30 eV off (root mean square), and 0.19 eV too low on average. The difference between two contacts on one crystal was 0.22 eV off, which is worse than the 0.17 eV of predicting none, though the difference between two semiconductors under one metal did beat that. These compounds, the ordered alloys and interface energies are unchecked. So these values are this method's, and aren't known to be a real contact's.", "properties": {}}, "notes": ["with one cell, the barrier is that of the arrangement found, and another search could give a different one", "arsenic's chemical potential is against its layers as r²SCAN relaxed them, which lie much further apart than in grey arsenic", "every interface is clean and at 0 K; the search lets the outer 3 to 4 Å of each crystal mix, which for a reactive metal can take up most or all of the contact, as that may be only 11 Å thick", "the search is short and can miss the lowest arrangement, and the barriers have no image lowering or band bending", "the k-mesh is shifted to leave out the zone's centre, so states at a band's very edge aren't sampled; a negative barrier means that the Fermi level lies in the band, and its size is rough", "VASP supplied the band edges' small steps from the k-mesh to the true extrema, and the spin–orbit shift", "the two mixed elements' chemical potentials differ as the energies of formation of AlAs and GaAs do, or as nearly as the contact allows", "AlGaAs₂ is an ordered crystal, which stands for the alloy with equal parts", "a parent compound's calculated gap is 0.2 to 0.4 eV too narrow, so this crystal's is probably narrower than the real alloy's"], "electron_barrier_eV": 0.55, "hole_barrier_eV": 1.19, "hse06_band_gap_eV": 1.74, "interface_energy_J_per_m2": 0.75, "interface_energy_with_no_reservoir_J_per_m2": 0.82, "values_are": "means over the cells", "cells_without_a_result": 0, "barrier_standard_error_eV": 0.14, "barrier_standard_error_is": "from the 0.14 eV by which such a contact's cells usually scatter", "chemical_potentials_against_the_elements_eV": {"Al": -0.79, "Ga": -0.45, "As": -0.45, "Nb": -0.17}, "cells": [{"contact_face": "(110)", "contact_strains_percent": [-4.7, -4.9], "area_angstrom2": 68.3, "formula": "Al18As38Ga34Nb46", "electron_barrier_eV": 0.55, "hole_barrier_eV": 1.19, "interface_energy_J_per_m2": 0.75, "k_mesh": [4, 4, 1], "largest_force_eV_per_angstrom": 0.09, "relaxation_settled": true, "thickest_mixed_layer_angstrom": 0.3, "contact_atoms": 62, "contact_atoms_over_3.6_angstrom_from_the_semiconductors": 38, "structure_from_the_learned_potential": {"lattice_angstrom": [[4.015, 5.667, 0.0], [-8.029, 5.667, 0.0], [-2.203, 1.587, 39.039]], "species": ["Nb", "Nb", "Nb", "Nb", "Nb", "Nb", "Nb", "Nb", "Ga", "Ga", "Ga", "Ga", "Nb", "Nb", "Nb", "Nb", "As", "Al", "Nb", "As", "Al", "As", "As", "As", "Ga", "Ga", "Ga", "Al", "Al", "Al", "As", "As", "As", "Ga", "As", "Ga", "As", "Ga", "As", "Al", "Al", "Al", "As", "As", "As", "Ga", "As", "Ga", "As", "Ga", "As", "Al", "Al", "Al", "As", "As", "As", "Ga", "As", "Ga", "As", "Ga", "As", "Al", "Al", "Al", "As", "As", "As", "Ga", "As", "Ga", "As", "Ga", "As", "As", "As", "As", "Al", "Al", "Al", "Ga", "Ga", "Ga", "As", "As", "As", "As", "As", "Nb", "As", "Al", "Nb", "Nb", "Nb", "Nb", "Ga", "Ga", "Ga", "Ga", "Nb", "Nb", "Nb", "Nb", "Nb", "Nb", "Nb", "Nb", "Nb", "Nb", "Nb", "Nb", "Ga", "Ga", "Ga", "Ga", "Nb", "Nb", "Nb", "Nb", "Nb", "Nb", "Nb", "Nb", "Nb", "Nb", "Nb", "Nb", "Ga", "Ga", "Ga", "Ga", "Nb", "Nb", "Nb", "Nb"], "cartesian_positions_angstrom": [[-3.927, 8.273, -15.717], [0.077, 5.398, -15.711], [2.097, 4.006, -15.697], [-1.936, 6.828, -15.67], [2.516, 6.787, -14.746], [-2.396, 4.079, -14.75], [-6.43, 6.845, -14.768], [-1.416, 9.63, -14.731], [-3.923, 10.389, -13.959], [0.131, 3.322, -13.897], [-3.919, 6.276, -13.851], [0.01, 7.397, -13.815], [-5.482, 8.234, -12.732], [-2.444, 8.235, -12.667], [1.58, 5.42, -12.602], [-1.337, 5.404, -12.546], [-3.946, 4.013, -12.392], [-1.863, 2.517, -12.353], [-5.974, 5.56, -12.038], [-4.111, 9.915, -11.489], [0.293, 3.506, -11.299], [-2.109, 7.086, -10.26], [-6.23, 7.467, -10.176], [1.937, 7.118, -10.094], [-4.074, 5.61, -10.129], [-0.072, 5.72, -10.05], [-4.038, 11.558, -9.711], [-1.953, 8.414, -8.101], [-2.033, 2.859, -8.019], [-6.009, 8.572, -7.968], [-4.028, 4.242, -8.062], [-0.016, 4.268, -8.044], [-3.947, 9.882, -7.97], [-4.015, 5.667, -6.022], [-2.007, 7.089, -6.022], [4.015, 5.667, -6.022], [-6.022, 7.089, -6.022], [0.0, 5.667, -6.022], [-2.007, 1.422, -6.022], [-2.007, 8.5, -4.015], [2.007, 2.833, -4.015], [-2.007, 2.833, -4.015], [-4.015, 4.245, -4.015], [-4.015, 9.911, -4.015], [0.0, 4.245, -4.015], [-4.015, 5.667, -2.007], [-2.007, 7.089, -2.007], [4.015, 5.667, -2.007], [-6.022, 7.089, -2.007], [0.0, 5.667, -2.007], [-2.007, 1.422, -2.007], [-2.007, 8.5, 0.0], [-6.022, 8.5, 0.0], [-2.007, 2.833, 0.0], [-4.015, 4.245, 0.0], [-4.015, 9.911, 0.0], [0.0, 4.245, 0.0], [-4.015, 5.667, 2.007], [-2.007, 7.089, 2.007], [4.015, 5.667, 2.007], [-6.022, 7.089, 2.007], [0.0, 5.667, 2.007], [-2.007, 1.422, 2.007], [-2.007, 8.5, 4.015], [-6.022, 8.5, 4.015], [-2.007, 2.833, 4.015], [-4.015, 4.245, 4.015], [-4.015, 9.911, 4.015], [0.0, 4.245, 4.015], [-4.015, 5.667, 6.022], [-2.007, 7.089, 6.022], [4.015, 5.667, 6.022], [-6.022, 7.089, 6.022], [0.0, 5.667, 6.022], [-2.007, 1.422, 6.022], [-3.992, 9.846, 7.932], [-0.009, 4.233, 8.02], [-4.03, 4.243, 8.086], [-2.038, 2.858, 8.015], [-6.029, 8.474, 8.075], [-1.972, 8.439, 8.078], [-7.945, 5.892, 9.575], [-0.089, 5.771, 9.92], [-4.008, 5.614, 10.13], [1.953, 7.138, 10.102], [-5.88, 7.174, 10.203], [-2.098, 7.172, 10.256], [0.036, 3.789, 11.465], [-4.152, 10.018, 11.508], [0.052, 1.231, 12.105], [-4.229, 4.196, 12.256], [-2.158, 2.756, 12.381], [1.51, 5.568, 12.63], [-1.624, 5.639, 12.631], [-5.731, 8.434, 12.687], [-2.559, 8.338, 12.69], [-4.146, 6.462, 13.785], [-0.141, 7.523, 13.848], [-4.102, 10.535, 13.974], [-0.108, 3.486, 14.008], [2.367, 6.974, 14.723], [-2.643, 4.274, 14.729], [-1.593, 9.797, 14.735], [-6.622, 7.037, 14.788], [-2.126, 7.006, 15.678], [1.908, 4.176, 15.696], [-4.114, 8.448, 15.721], [-0.132, 5.558, 15.748], [-3.618, 11.261, 16.635], [0.377, 8.411, 16.558], [-4.625, 5.59, 16.557], [-0.631, 2.75, 16.638], [-2.108, 9.13, 17.605], [1.891, 6.299, 17.602], [-6.132, 7.718, 17.606], [-2.139, 4.874, 17.603], [-4.618, 9.852, 18.598], [-0.613, 7.017, 18.594], [-3.637, 6.992, 18.6], [0.377, 4.164, 18.604], [-6.132, 5.59, 19.533], [-2.127, 2.754, 19.519], [-4.132, 4.168, 19.524], [-0.112, 1.34, 19.526], [-5.639, 8.408, 20.442], [-1.636, 5.574, 20.445], [-2.615, 8.433, 20.458], [1.401, 5.598, 20.445], [-4.136, 6.292, 21.443], [-0.112, 3.466, 21.436], [-4.117, 10.547, 21.445], [-0.116, 7.713, 21.436], [-6.631, 7.013, 22.464], [-2.639, 4.176, 22.445], [-1.626, 9.826, 22.483], [2.404, 7.01, 22.419]]}, "structure_relaxed_in_r2scan": {"lattice_angstrom": [[4.015, 5.667, 0.0], [-8.029, 5.667, 0.0], [-2.247, 1.601, 39.098]], "species": ["Nb", "Nb", "Nb", "Nb", "Nb", "Nb", "Nb", "Nb", "Ga", "Ga", "Ga", "Ga", "Nb", "Nb", "Nb", "Nb", "As", "Al", "Nb", "As", "Al", "As", "As", "As", "Ga", "Ga", "Ga", "Al", "Al", "Al", "As", "As", "As", "Ga", "As", "Ga", "As", "Ga", "As", "Al", "Al", "Al", "As", "As", "As", "Ga", "As", "Ga", "As", "Ga", "As", "Al", "Al", "Al", "As", "As", "As", "Ga", "As", "Ga", "As", "Ga", "As", "Al", "Al", "Al", "As", "As", "As", "Ga", "As", "Ga", "As", "Ga", "As", "As", "As", "As", "Al", "Al", "Al", "Ga", "Ga", "Ga", "As", "As", "As", "As", "As", "Nb", "As", "Al", "Nb", "Nb", "Nb", "Nb", "Ga", "Ga", "Ga", "Ga", "Nb", "Nb", "Nb", "Nb", "Nb", "Nb", "Nb", "Nb", "Nb", "Nb", "Nb", "Nb", "Ga", "Ga", "Ga", "Ga", "Nb", "Nb", "Nb", "Nb", "Nb", "Nb", "Nb", "Nb", "Nb", "Nb", "Nb", "Nb", "Ga", "Ga", "Ga", "Ga", "Nb", "Nb", "Nb", "Nb"], "cartesian_positions_angstrom": [[-3.873, 8.279, -15.802], [0.091, 5.376, -15.784], [2.146, 4.029, -15.618], [-1.914, 6.816, -15.635], [2.585, 6.797, -14.788], [-2.42, 4.043, -14.794], [-6.402, 6.862, -14.81], [-1.34, 9.621, -14.778], [-3.851, 10.369, -13.946], [0.124, 3.334, -13.898], [-3.901, 6.256, -13.857], [0.059, 7.353, -13.854], [-5.452, 8.262, -12.761], [-2.364, 8.184, -12.672], [1.615, 5.348, -12.721], [-1.36, 5.405, -12.575], [-3.968, 3.921, -12.362], [-1.881, 2.512, -12.32], [-5.92, 5.581, -12.073], [-4.018, 9.871, -11.449], [0.288, 3.484, -11.316], [-2.067, 7.084, -10.233], [-6.32, 7.462, -10.194], [1.874, 7.096, -10.05], [-4.068, 5.638, -10.148], [-0.079, 5.646, -10.068], [-4.11, 11.532, -9.721], [-1.965, 8.422, -8.108], [-2.042, 2.868, -8.024], [-6.02, 8.551, -8.003], [-4.04, 4.257, -8.057], [-0.016, 4.262, -8.016], [-3.962, 9.888, -7.95], [-4.015, 5.667, -6.022], [-2.007, 7.089, -6.022], [4.015, 5.667, -6.022], [-6.022, 7.089, -6.022], [0.0, 5.667, -6.022], [-2.007, 1.422, -6.022], [-2.007, 8.5, -4.015], [2.007, 2.833, -4.015], [-2.007, 2.833, -4.015], [-4.015, 4.245, -4.015], [-4.015, 9.911, -4.015], [0.0, 4.245, -4.015], [-4.015, 5.667, -2.007], [-2.007, 7.089, -2.007], [4.015, 5.667, -2.007], [-6.022, 7.089, -2.007], [0.0, 5.667, -2.007], [-2.007, 1.422, -2.007], [-2.007, 8.5, 0.0], [-6.022, 8.5, 0.0], [-2.007, 2.833, 0.0], [-4.015, 4.245, 0.0], [-4.015, 9.911, 0.0], [0.0, 4.245, 0.0], [-4.015, 5.667, 2.007], [-2.007, 7.089, 2.007], [4.015, 5.667, 2.007], [-6.022, 7.089, 2.007], [0.0, 5.667, 2.007], [-2.007, 1.422, 2.007], [-2.007, 8.5, 4.015], [-6.022, 8.5, 4.015], [-2.007, 2.833, 4.015], [-4.015, 4.245, 4.015], [-4.015, 9.911, 4.015], [0.0, 4.245, 4.015], [-4.015, 5.667, 6.022], [-2.007, 7.089, 6.022], [4.015, 5.667, 6.022], [-6.022, 7.089, 6.022], [0.0, 5.667, 6.022], [-2.007, 1.422, 6.022], [-3.985, 9.834, 7.908], [-0.013, 4.25, 8.002], [-4.024, 4.238, 8.063], [-2.032, 2.848, 8.033], [-6.036, 8.479, 8.086], [-1.966, 8.427, 8.096], [-7.941, 5.862, 9.574], [-0.105, 5.772, 9.931], [-3.995, 5.631, 10.109], [1.958, 7.105, 10.081], [-5.895, 7.169, 10.17], [-2.095, 7.196, 10.263], [-0.02, 3.764, 11.402], [-4.126, 10.025, 11.497], [0.042, 1.221, 12.117], [-4.26, 4.238, 12.252], [-2.199, 2.779, 12.356], [1.484, 5.548, 12.68], [-1.622, 5.644, 12.649], [-5.772, 8.428, 12.665], [-2.547, 8.343, 12.725], [-4.155, 6.446, 13.76], [-0.13, 7.522, 13.878], [-4.078, 10.519, 13.966], [-0.108, 3.52, 13.992], [2.374, 6.988, 14.731], [-2.645, 4.242, 14.763], [-1.574, 9.808, 14.79], [-6.628, 7.08, 14.828], [-2.149, 7.019, 15.643], [1.917, 4.221, 15.666], [-4.114, 8.464, 15.751], [-0.168, 5.542, 15.792], [-3.619, 11.274, 16.631], [0.35, 8.41, 16.558], [-4.613, 5.645, 16.545], [-0.62, 2.779, 16.639], [-2.13, 9.154, 17.617], [1.873, 6.312, 17.624], [-6.118, 7.74, 17.634], [-2.14, 4.87, 17.628], [-4.618, 9.903, 18.67], [-0.628, 7.064, 18.653], [-3.621, 6.968, 18.669], [0.371, 4.149, 18.66], [-6.13, 5.605, 19.627], [-2.134, 2.761, 19.624], [-4.142, 4.167, 19.471], [-0.113, 1.364, 19.47], [-5.641, 8.407, 20.438], [-1.641, 5.558, 20.438], [-2.625, 8.469, 20.44], [1.4, 5.642, 20.447], [-4.147, 6.296, 21.469], [-0.116, 3.485, 21.474], [-4.123, 10.567, 21.476], [-0.126, 7.712, 21.48], [-6.637, 7.054, 22.505], [-2.638, 4.212, 22.514], [-1.625, 9.794, 22.519], [2.407, 7.008, 22.477]]}}], "notes_on_the_results": {"notes": ["the search could add or remove atoms at the chemical potentials given, as if from a reservoir, and the interface energy includes what that gained; had the two crystals been their only source, with pure elements left over or the alloy's proportions shifted, the same cells would give 0.82 J/m², or less if those elements reacted in turn"]}, "run_times": ["structure search with the learned potential PET-MAD (136 atoms): 965 s on 16 vCPUs (AMD EPYC).", "r²SCAN relaxation in our DFT code (136 atoms): 317 s on 16 vCPUs (AMD EPYC).", "r²SCAN single point in our DFT code (136 atoms): 830 s on 16 vCPUs (AMD EPYC)."]}